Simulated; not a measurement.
{"formula": "RhGa", "space_group": "Pm-3m", "property": "relaxed structure and ground state", "method": {"name": "r²SCAN", "program": "ABINIT 10.8.3", "in_general": "The crystal is relaxed with density functional theory in ABINIT, a plane-wave PAW code, using r²SCAN, a meta-GGA functional, with spin. DFT starts from a learned potential's guess (PET-MAD or PET-OMat) where that lies near the starting structure, and from the starting structure too where the guess goes far. A few collinear magnetic orders are tried wherever a moment survives, and the relaxation keeps the starting symmetry unless such an order lowers it. All this is at 0 K, for perfectly ordered crystals, without zero-point energy, spin–orbit coupling, a Hubbard U or long-range dispersion forces. ABINIT's PAW files are the JTH set, which was made with PBE."}, "values": {"volume_Å3_per_atom": 13.59, "density_g_per_cm3": 10.55, "formation_energy_eV_per_atom": -0.722, "band_gap_eV": 0.0, "magnetic_order": "none"}, "structure": {"cell": {"a": 3.006}, "sites": [["Rh", "1a", 0, 0, 0], ["Ga", "1b", 0.5, 0.5, 0.5]], "relaxed_in": "r²SCAN", "starting_structure": "a measured one from the Crystallography Open Database", "before_relaxation": {"space_group": "Pm-3m", "cell": {"a": 3.003}, "sites": [["Rh", "1a", 0, 0, 0], ["Ga", "1b", 0.5, 0.5, 0.5]]}}, "measured": ["Measured at an unlisted temperature: a = 3.003 Å (Schulz et al., Journal of Phase Equilibria, 1991; COD 1540930). The relaxed volume is 0.3% larger."], "notes_on_the_results": {"notes": ["Relaxed RhGa: space group Pm-3m, 2 atoms in the primitive cell, 13.59 Å³ per atom, 10.55 g/cm³", "Neighbours: Rh has 8 Ga at 2.60 Å and 6 Rh at 3.01 Å. Ga has 8 Rh at 2.60 Å and 6 Ga at 3.01 Å.", "Formation energy: −0.722 eV per atom, from fcc Rh (space group Fm-3m) and α-Ga (space group Cmce).", "Magnetism: no moments. No lower state came from starting with parallel spins. The first, coarse run had moments, which died in the relaxation.", "Band gap (r²SCAN): none, so it is a metal. The density of states at the Fermi level, averaged over about 0.1 eV, is 0.31 per eV per atom."]}, "run_times": {"this_calculation": ["ABINIT, r²SCAN single point, 3 runs (2 atoms, light settings): from 25 s (1,458 k-points) to 49 s (256 k-points, spin-polarised) on 16 vCPUs, summing to 2.0 min.", "The learned potential PET-OMat, finite-difference Hessian to precondition DFT's relaxation, 3 runs (2 atoms): 8 to 12 s each on 4 vCPUs (Intel Xeon), summing to 29 s.", "ABINIT, r²SCAN relaxation, 3 runs (2 atoms, 2 steps): from 55 s (4,000 k-points) to 2.2 min (13×13×13 k-mesh, spin-polarised) on 16 vCPUs, summing to 5.3 min.", "ABINIT, r²SCAN single point with band energies (2 atoms, 1,458 k-points, bands at 146 k-points): 28 s on 16 vCPUs (Intel Xeon).", "Together these used 2.1 vCPU-hours."]}}